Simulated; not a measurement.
{"formula": "Mg2(BO3)F", "space_group": "Pnma", "property": "effective masses", "method": {"name": "r²SCAN without spin–orbit coupling or phonons, as the bare bands' conductivity masses, averaged over each edge's carriers at 300 K", "program": "The DFT code and BoltzTraP2 26.3.1"}, "notes": ["A carrier's mass is the harmonic mean over directions.", "The distance to the next band is the least at one k-point, among the states within 0.1 eV of the edge.", "Coordinates of k are in the reciprocal axes of the conventional cell.", "The remaining notes are on the crystal's structure and ground state.", "The gap in r²SCAN is typically 20 to 30% too narrow, by our tests."], "caution": "Some of these results are doubtful; see the notes after them.", "values": {"electron_mass_mₑ": 0.48, "electron_masses_by_direction_mₑ": {"along b": 0.38, "along c": 0.53, "along a": 0.56}, "electron_density_of_states_mass_mₑ": 0.48, "effective_density_of_conduction_states_at_300_K_per_cm3": 8.3e+18, "conduction_bottom_at": "Γ", "distance_to_the_next_conduction_band_eV": 1.36, "hole_mass_mₑ": 9.4, "hole_masses_by_direction_mₑ": {"along a": 4.8, "along c": 13, "along b": 27}, "hole_density_of_states_mass_mₑ": 18, "effective_density_of_valence_states_at_300_K_per_cm3": 2e+21, "valence_top_at": "near k = (0, 0.37, 0)", "distance_to_the_next_valence_band_eV": 0.0}, "structure": {"cell": {"a": 9.328, "b": 3.092, "c": 9.41}, "sites": [["Mg", "4c", 0.1017, 0.25, 0.1813], ["Mg", "4c", 0.1345, 0.25, 0.57], ["B", "4c", 0.173, 0.25, 0.87], ["O", "4c", 0.0285, 0.25, 0.857], ["O", "4c", 0.2387, 0.25, 0.0025], ["O", "4c", 0.2569, 0.25, 0.7483], ["F", "4c", 0.0081, 0.25, 0.39]], "relaxed_in": "r²SCAN", "starting_structure": "a measured one from the Crystallography Open Database"}, "ground_state": {"method": "r²SCAN", "program": "dft", "energy_above_hull_meV_per_atom": 4, "magnetic_order": "none"}, "notes_on_the_results": {"on_the_method": {"known_error": "We have no test on bands as narrow as its holes', whose masses depend strongly on the functional, and whose real carriers often hop as small polarons, while in our tests the electrons' masses of 12 semiconductors were 8% off HSE06's."}}, "run_times": {"this_property": ["r²SCAN single point with band energies, 5 runs (28 atoms, 32 k-points): from 14 s (bands at 52 k-points) to 36 s (bands at 278 k-points) on 16 vCPUs, summing to 2.2 min.", "r²SCAN single point with band energies (28 atoms, 32 k-points, bands at 1 k-point): 8 s on 4 vCPUs (AMD EPYC).", "BoltzTraP2, band interpolation and Boltzmann transport (28 atoms, 5 bands, 537 irreducible k-points): 4 s on 4 vCPUs (AMD EPYC).", "Together these used 35 vCPU-minutes."]}}